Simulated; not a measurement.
{"formula": "LiZrPd", "space_group": "P4/nmm", "property": "relaxed structure and formation energy", "method": {"name": "r²SCAN", "program": "dft", "known_error": "On alloys and other crystals with few anions or none in our tests, it missed measured formation enthalpies by 0.05 eV per atom and volumes by 1.5% on average. Its competing phases and elements may have used any of our builds. Put on one zero, their energies agreed within 0.13 meV per atom in nine of ten, but about one magnetic run in fifty ended in another state."}, "notes": ["A learned potential took the relaxation's first steps, and DFT finished it. No distortion of lower symmetry was looked for, except any that an order of spins or orbitals brings, so the crystal may be unstable against one.", "The hull is built from a list of measured and predicted phases of these elements, in the same method. Most of those were relaxed by a learned potential and then loosely by DFT, which in a few left the potential's cell as it was.", "In our tests the cohesive energies of 22 transition metals missed by 0.4 eV per atom on average, and a compound carries its elements' errors in proportion.", "The states at the Fermi level are averaged over about 0.1 eV.", "Our list of phases has no other structure of this formula, so none was compared."], "values": {"formation_energy_eV_per_atom": -0.466, "energy_above_hull_meV_per_atom": 0, "cohesive_energy_eV_per_atom": 4.26, "band_gap_eV": 0.0, "states_at_fermi_level_per_eV_per_atom": 0.38, "unenhanced_sommerfeld_coefficient_mJ_per_K2_per_mol_of_atoms": 0.9, "density_g_per_cm3": 6.46, "volume_Å3_per_atom": 17.53, "magnetic_order": "none", "dimensions_of_bonding": 3, "is_polar": false, "nearest_neighbours_Å": {"Li–Li": 2.73, "Zr–Pd": 2.79}, "neighbours": {"Li": "4 Li at 2.73 Å, 5 Pd (4 at 2.79 and 1 at 2.89 Å) and 1 Zr at 3.02 Å", "Zr": "4 Pd at 2.79 Å, 1 Li at 3.02 Å and 8 Zr (4 at 3.15 and 4 at 3.32 Å)", "Pd": "4 Zr at 2.79 Å and 5 Li (4 at 2.79 and 1 at 2.89 Å)"}, "shortest_distances_of_other_pairs_Å": {"Pd–Pd": 3.32}, "lowest_mixture_of_other_formulas": [{"formula": "ZrPd", "space_group": "Cmcm", "share_of_atoms": 0.667, "formation_energy_eV_per_atom": -0.68, "structure_is_from": "the Materials Project"}, {"formula": "Li", "share_of_atoms": 0.333}], "energy_above_that_mixture_meV_per_atom": -13}, "structure": {"origin_choice": 2, "cell": {"a": 3.325, "c": 9.514}, "sites": [["Li", "2c", 0.25, 0.25, 0.0727], ["Zr", "2c", 0.25, 0.25, 0.3896], ["Pd", "2c", 0.25, 0.25, 0.7687]], "relaxed_in": "r²SCAN", "before_relaxation": {"source": "a guess, made by putting other elements into another crystal's structure, and relaxing or resizing it with learned potentials", "space_group": "P4/nmm", "origin_choice": 2, "cell": {"a": 3.323, "c": 9.557}, "sites": [["Li", "2c", 0.25, 0.25, 0.0778], ["Zr", "2c", 0.25, 0.25, 0.3889], ["Pd", "2c", 0.25, 0.25, 0.7691]]}}, "notes_on_the_results": {"notes": ["The formation energy is relative to bcc Li, ω-Zr (lower in r²SCAN than its usual form) and fcc Pd (ferromagnetic in r²SCAN, unlike the real metal; the moments lower that metal by about 10 meV per Pd atom).", "The relaxed crystal is itself among the listed phases, one built by analogy with a form of LiTiPd.", "No lower state came from starting with parallel or opposed spins."]}, "run_times": {"relaxation_and_ground_state": ["The learned potential PET-MAD, first guess at the structure, which DFT may not use (6 atoms): 9 s on 4 vCPUs (Intel Xeon).", "r²SCAN single point, 10 runs: from 3 s (6 atoms, 288 k-points, light settings) to 11 s (12 atoms, 144 k-points, spin-polarised, light settings) on 4 vCPUs (AMD EPYC), summing to 65 s.", "r²SCAN single point (12 atoms, 144 k-points, spin-polarised, light settings): 10 s on 16 vCPUs (Intel Xeon).", "r²SCAN relaxation (6 atoms, 384 k-points, 7 steps): 10 s on 4 vCPUs (AMD EPYC).", "r²SCAN single point with band energies (6 atoms, 392 k-points, bands at 205 k-points): 9 s on 4 vCPUs (AMD EPYC).", "Together these used 8.9 vCPU-minutes."]}}